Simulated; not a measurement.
{"formula": "ZnTe0.489Se0.511", "space_group": "F-43m", "property": "random alloy", "of": {"alloy": "ZnTe1-xSex", "x": 0.511}, "method": {"name": "r²SCAN+rVV10 on a special quasirandom cell of 90 atoms, at 0 K and without the entropy of mixing; the gap is HSE06's without spin–orbit coupling, self-consistent on one k-point, plus what a dense mesh adds in the end members, and with degenerate band edges averaged", "program": "The DFT code, and icet 4.0 for the arrangement", "known_error": "In our tests on 14 alloys of tetrahedral semiconductors, the gap (with spin–orbit coupling, where that was calculated) was on average 0.2 eV narrower than the measured one (mostly at low temperature); outside the nitrides the bowing was on average 0.1 eV off, and usually too small; and six alloys' interaction parameters lay on average 0.03 eV from those fitted to phase diagrams, usually above."}, "notes": ["The distances are means over each shared site's 4 nearest atoms.", "The formation energy is relative to hcp Zn, trigonal Te and trigonal Se.", "Our list of phases has no other structure of this formula, so none was compared."], "values": {"band_gap_eV": 2.13, "band_gap_with_spin_orbit_eV": 1.93, "gap_type": "direct", "valence_top_at": "Γ", "conduction_bottom_at": "Γ", "bowing_at_this_x_eV": 1.11, "end_members_gaps_in_this_structure_eV": {"ZnTe": 2.32, "ZnSe": 2.48}, "mixing_energy_meV_per_atom": 19.3, "interaction_parameter_eV_per_shared_site": 0.155, "formation_energy_eV_per_atom": -0.665, "density_g_per_cm3": 5.56, "volume_Å3_per_atom": 25.09, "volume_above_vegards_law_percent": -0.1, "mean_nearest_neighbour_distances_Å": {"Zn–Te": 2.61, "Zn–Se": 2.47}}, "structure": {"cell": {"a": 5.855}, "sites": [["Zn", "4a", 0, 0, 0], [{"Te": 0.489, "Se": 0.511}, "4c", 0.25, 0.25, 0.25]], "relaxed_in": "r²SCAN+rVV10", "starting_structure": "one between the relaxed ZnTe and ZnSe, both begun in the structure of ZnTe, which is a measured one from the Crystallography Open Database"}, "ground_state": {"method": "r²SCAN+rVV10", "program": "dft", "energy_above_hull_meV_per_atom": 19}, "notes_on_the_results": {"notes": ["The gap with spin–orbit coupling is HSE06's, less the 0.20 eV that the coupling takes from r²SCAN+rVV10's gap in this cell.", "The structure is the supercell's average, in ZnTe's symmetry, and the atoms lie up to 0.25 Å from its sites. A learned potential took the relaxation's first steps, and DFT finished it."]}, "run_times": {"this_property": ["r²SCAN+rVV10 single point, 7 runs (2 atoms): from 2 s (5×5×5 k-mesh) to 12 s (360 k-points) on 4 vCPUs, summing to 46 s.", "r²SCAN+rVV10 relaxation, 2 runs (2 atoms, 6×6×6 k-mesh, 4 steps): 5 to 7 s each on 4 vCPUs.", "r²SCAN+rVV10 relaxation (90 atoms, 2×2×2 k-mesh, 4 steps): 21 min on 16 vCPUs (AMD EPYC).", "r²SCAN+rVV10 single point with band energies, 6 runs (2 atoms): from 2 s (6×6×6 k-mesh, bands at 2 k-points) to 7 s (6×6×6 k-mesh, bands at 45 k-points) on 4 vCPUs, summing to 27 s.", "r²SCAN+rVV10 single point with band energies (90 atoms, 1 k-point, bands at 5 k-points): 7.3 min on 16 vCPUs (AMD EPYC).", "r²SCAN+rVV10+SOC single point with band energies, 4 runs (2 atoms): from 5 s (5×5×5 k-mesh, bands at 8 k-points) to 10 s (5×5×5 k-mesh, with a search for the band edges) on 4 vCPUs, summing to 32 s.", "r²SCAN+rVV10+SOC single point with band energies (90 atoms, 1 k-point, bands at 1 k-point): 12 min on 32 vCPUs (AMD EPYC).", "The learned potential PET-MAD, first guess at the structure, which DFT may not use (2 atoms): 9 s on 4 vCPUs (AMD EPYC).", "The learned potential PET-MAD, relaxations of the shaken end members, with the choice of their supercell (90 atoms): 40 s on 4 vCPUs (Intel Xeon).", "HSE06 single point with band energies, 4 runs (2 atoms, bands at 5 k-points): from 9 s (6×6×6 k-mesh) to 19 s (45 k-points) on 16 vCPUs, summing to 58 s.", "icet and the learned potential PET-MAD, search for a special quasirandom structure, and its relaxation to start DFT from (90 atoms): 51 s on 4 vCPUs (AMD EPYC).", "HSE06 single point with unfolded bands (90 atoms, 1 k-point, bands at 2 k-points): 17 min on 32 vCPUs (AMD EPYC).", "Together these used 24 vCPU-hours.", "Of these, the runs added for a random alloy's supercell used 24 vCPU-hours.", "Its runs, timed or not, include those on its pure end members."]}}